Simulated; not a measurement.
{"formula": "Mn3PdO8", "space_group": "R-3m", "property": "orbital make-up of the electronic states", "method": {"name": "r²SCAN+U+rVV10 (U = 1.7 eV on Mn), with Löwdin's projections of the states", "program": "our DFT code", "known_error": "In our tests on eleven compounds of Cr to Ni, VASP's U, which acts on other orbitals than our DFT code's, gave the d states 1 to 9 points more of the valence edge, in one made the lowest empty state another band's, and moved the d states' centre up by up to 0.4 eV and the anion's p down by up to 0.6 in the five where those were compared, while another choice of orbitals often changes a share by 10 to 60% of itself."}, "notes": ["Our DFT code projects the states on free atoms' orbitals, made orthogonal by Löwdin's method, and our own script averages over energy, so counts and shares are approximate.", "A shell's centre is the mean energy of the middle 80% of its filled states, over all its element's atoms, and its marks are the means around their 10% and 90% points. Its count includes its share of the bonds, so a formally empty shell has one too.", "What a shell has below the lowest energy that is counted, as in the 2s bands of N, O and F, is left out, so its count can be short.", "Energies are from the valence-band top, and states are counted down to −12 eV. A shell may have gaps between its marks, so its centre is a mean and needn't be a level. Weight in a distant band can pull a mark far out, and the centre too.", "The U lowers the filled states of the shell that it acts on and raises the empty ones, so these figures depend on its size.", "The shares of the highest filled and the lowest empty state are means over any states that are degenerate with them. Those within 0.3 eV can differ, since a flatter band nearby can outweigh that state.", "The rest of the states lies in shells that aren't named, such as most elements' outer s, or in no orbital, as between the atoms. Most metals' empty p shells aren't projected on, so their neighbours' counts and shares take in part of that weight.", "The remaining notes are on the crystal's structure and ground state.", "In our tests on oxides, the gap in r²SCAN with a U missed measured ones by 0.5 eV on average, and was about as often too wide as too narrow.", "r²SCAN+U+rVV10 can choose the wrong magnetic order, or give one to a crystal that really has none."], "caution": "The crystal's structure or ground state is in some doubt; see the notes after the results.", "values": {"filled_shells": {"Mn 3d": {"electrons_per_atom": 4.8, "centre_eV": -4.0, "lower_mark_eV": -6.2, "upper_mark_eV": -1.5}, "Pd 4d": {"electrons_per_atom": 7.8, "centre_eV": -3.71, "lower_mark_eV": -6.2, "upper_mark_eV": -0.7}, "O 2p": {"electrons_per_atom": 4.8, "centre_eV": -3.07, "lower_mark_eV": -5.8, "upper_mark_eV": -0.8}}, "shares_within_0.3_eV_of_the_valence_band_top_percent": {"O 2p": 71, "Pd 4d": 17, "Mn 3d": 9, "the rest": 3}, "shares_within_0.3_eV_of_the_conduction_band_bottom_percent": {"O 2p": 36, "Pd 4d": 29, "Mn 3d": 28, "the rest": 7}, "shares_of_the_highest_filled_state_percent": {"O 2p": 67, "Pd 4d": 20, "Mn 3d": 10, "the rest": 3}, "shares_of_the_lowest_empty_state_percent": {"Pd 4d": 43, "O 2p": 36, "Mn 3d": 13, "the rest": 8}, "other_spins_edge_below_the_valence_band_top_eV": 0.37, "other_spins_edge_above_the_conduction_band_bottom_eV": 0.0, "top_and_bottom_have_opposite_spins": true}, "structure": {"cell": {"a": 5.818, "c": 13.163}, "sites": [["Mn", "9d", 0.5, 0, 0.5], ["Pd", "3b", 0, 0, 0.5], ["O", "6c", 0, 0, 0.2384], ["O", "18h", 0.1604, 0.8396, 0.0937]], "relaxed_in": "r²SCAN+U+rVV10 (U = 1.7 eV on Mn)", "starting_structure": "a calculated one, made by putting other elements into a structure from the Materials Project or the Crystallography Open Database and relaxing it with the learned potential PET-OMat"}, "ground_state": {"method": "r²SCAN+U+rVV10", "program": "our DFT code", "energy_above_hull_meV_per_atom": 81, "magnetic_order": "ferromagnetic", "kind_of_order_is_decided_in_this_method": false}, "notes_on_the_results": {"notes": ["The remaining notes are on the crystal's structure and ground state.", "The magnetic order is undecided, since the lowest states are too close to rank with confidence.", "The gap depends on the order: in r²SCAN+U+rVV10 and on the same k-points, another state, with opposed spins and no net moment, has a gap that is 0.13 eV wider."]}, "run_times": {"this_property": ["Our DFT code, r²SCAN+U+rVV10 single point with density of states (12 atoms, 6×6×6 k-mesh, 12×12×12 k-mesh for the density of states, spin-polarised): 23 s on 16 vCPUs (AMD EPYC)."]}}